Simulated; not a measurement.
{"formula": "AgScTiS4", "space_group": "Imma", "property": "relaxed structure and formation energy", "method": {"name": "r²SCAN", "program": "dft", "known_error": "On compounds other than oxides and halides in our tests, it missed measured formation enthalpies by 0.06 eV per atom and volumes by 1.6% on average. Its competing phases and elements may have used any of our builds. Put on one zero, their energies agreed within 0.13 meV per atom in nine of ten, but about one magnetic run in fifty ended in another state."}, "notes": ["A learned potential took the relaxation's first steps, and DFT finished it. No distortion of lower symmetry was looked for, except any that an order of spins or orbitals brings, so the crystal may be unstable against one.", "The hull is built from a list of measured and predicted phases of these elements, in the same method. Most of those were relaxed by a learned potential and then loosely by DFT, which in a few left the potential's cell as it was.", "In our tests the cohesive energies of 22 transition metals missed by 0.4 eV per atom on average, and a compound carries its elements' errors in proportion.", "A label such as S1 counts that element's sites, in the structure's order.", "Our list of phases has no other structure of this formula, so none was compared.", "r²SCAN puts Cu's and Ag's filled d levels too high, so such a compound's gap is typically 0.6 to 1.1 eV too narrow, and can close."], "caution": "Some of these results are doubtful; see the notes after them.", "structure": {"cell": {"a": 7.278, "b": 7.552, "c": 10.517}, "sites": [["Ag", "4e", 0, 0.25, 0.6302], ["Sc", "4a", 0, 0, 0], ["Ti", "4c", 0.25, 0.25, 0.25], ["S", "8h", 0, 0.0295, 0.2458], ["S", "8i", 0.2368, 0.25, 0.0192]], "relaxed_in": "r²SCAN", "before_relaxation": {"source": "a calculated one from the Alexandria database", "space_group": "Imma", "cell": {"a": 7.297, "b": 7.59, "c": 10.557}, "sites": [["Ag", "4e", 0, 0.25, 0.6302], ["Sc", "4a", 0, 0, 0], ["Ti", "4c", 0.25, 0.25, 0.25], ["S", "8h", 0, 0.0301, 0.2457], ["S", "8i", 0.2362, 0.25, 0.0195]]}}, "values": {"formation_energy_eV_per_atom": -1.467, "energy_above_hull_meV_per_atom": 0, "cohesive_energy_eV_per_atom": 4.81, "band_gap_eV": 0.08, "gap_is_direct": true, "least_direct_gap_eV": 0.08, "density_g_per_cm3": 3.78, "volume_Å3_per_atom": 20.64, "magnetic_order": "none", "dimensions_of_bonding": 3, "is_polar": false, "nearest_neighbours_Å": {"Ti–S": 2.43, "Ag–S": 2.48, "Sc–S": 2.56}, "neighbours": {"Ag": "4 S at 2.48 Å [AgS₄ tetrahedron, angles 101 to 117°]", "Sc": "6 S (4 at 2.56 and 2 at 2.59 Å) [ScS₆ octahedron, angles 82 to 98°]", "Ti": "6 S (2 at 2.43 and 4 at 2.47 Å) [TiS₆ octahedron, angles 85 to 95°]", "S1": "2 Ti at 2.47 Å, 1 Ag at 2.48 Å and 1 Sc at 2.59 Å", "S2": "1 Ti at 2.43 Å, 1 Ag at 2.48 Å and 2 Sc at 2.56 Å"}, "shortest_distances_of_other_pairs_Å": {"Ti–Ti": 3.64, "Sc–Ti": 3.71, "Sc–Sc": 3.78}, "lowest_mixture_of_other_formulas": [{"formula": "AgScS2", "space_group": "R3m", "share_of_atoms": 0.571, "formation_energy_eV_per_atom": -1.428, "structure_is_from": "the Materials Project"}, {"formula": "TiS2", "space_group": "P-3m1", "share_of_atoms": 0.429, "formation_energy_eV_per_atom": -1.498, "structure_is_from": "the Materials Project"}], "energy_above_that_mixture_meV_per_atom": -10}, "notes_on_the_results": {"notes": ["With a gap as narrow as this crystal's, r²SCAN can put the wrong valley lowest, as it does in Ge.", "Through its 4 S, Ag shares corners with 6 Sc and 6 Ti. Through its 6 S, Sc shares edges with 2 Sc and 4 Ti, and corners with 6 Ag. Through its 6 S, Ti shares edges with 4 Sc and 2 Ti, and corners with 6 Ag.", "The formation energy is relative to fcc Ag, hcp Sc (ferromagnetic in r²SCAN, unlike the real metal; the moments lower that metal by about 40 meV per Sc atom), ω-Ti (lower in r²SCAN than its usual form) and orthorhombic S₈.", "The relaxed crystal is itself among the listed phases, one from Alexandria.", "No lower state came from starting with parallel spins.", "The band gap is direct, at Γ."]}, "run_times": {"relaxation_and_ground_state": ["The learned potential PET-MAD, first guess at the structure, which DFT may not use (14 atoms): 13 s on 4 vCPUs (AMD EPYC).", "r²SCAN single point, 2 runs (14 atoms): 11 s (5×5×5 k-mesh, light settings) and 16 s (45 k-points, spin-polarised) on 4 vCPUs (AMD EPYC).", "r²SCAN single point, 3 runs (14 atoms): from 7 s to 10 s (both of those: 5×5×5 k-mesh, spin-polarised, light settings) on 16 vCPUs (AMD EPYC), summing to 26 s.", "r²SCAN relaxation, 2 runs (14 atoms): 8 s (5×5×5 k-mesh, 3 steps) and 9 s (72 k-points, 4 steps) on 16 vCPUs (AMD EPYC).", "r²SCAN single point with band energies (14 atoms, 192 k-points, bands at 153 k-points): 23 s on 16 vCPUs (AMD EPYC).", "r²SCAN single point with band energies (14 atoms, 192 k-points, bands at 4 k-points): 21 s on 4 vCPUs (AMD EPYC).", "Together these used 22 vCPU-minutes."]}}